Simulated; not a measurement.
{"formula": "BiScCr2O6", "space_group": "R3", "property": "magnetic ordering temperature, exchange couplings and magnons", "method": {"name": "r²SCAN+U (U = 1 eV on Cr) fit to collinear orders' energies, with a classical Monte Carlo", "program": "The DFT code and UppASD 6.0.2", "known_error": "On oxides and fluorides with a U it was mostly too low, and came within a quarter of the measured ordering temperature for 7 of 9 in our first test but only 1 of 11 in a second, where it gave 0.1 to 2 times the measured one, and it was far too high for a ferromagnetic iodide."}, "notes": ["The couplings are from the energies of collinear orders, with the relaxed crystal held. 17 runs were made, in cells of up to 20 atoms. The k-meshes have 36 to 98 points.", "The magnons are from linear spin-wave theory without anisotropy.", "The Curie–Weiss temperature is much rougher than an ordering temperature, and can have the wrong sign where couplings compete.", "A coupling's neighbours are the number of such pairs that an atom of its first site has, on average.", "With the same couplings, quantum spins S would have mean-field and Curie–Weiss temperatures (S + 1)/S times as large as these classical ones.", "With a U the couplings and magnons may still be too strong. Classical spins order too low, which can hide that in the temperature.", "An element's sites are numbered as they come in the structure.", "The values leave out spin–orbit coupling.", "The remaining notes are on the crystal's structure and ground state.", "In our tests on oxides, the gap in r²SCAN with a U missed measured ones by 0.5 eV on average, and was about as often too wide as too narrow.", "With spin–orbit coupling a gap in r²SCAN+U is usually too narrow, so it needn't be nearer the real one than the gap without.", "r²SCAN+U can choose the wrong magnetic order, or give one to a crystal that really has none."], "structure": {"cell": {"a": 5.352, "c": 13.627}, "sites": [["Bi", "3a", 0, 0, 0], ["Sc", "3a", 0, 0, 0.4844], ["Cr", "3a", 0, 0, 0.2731], ["Cr", "3a", 0, 0, 0.7761], ["O", "9b", 0.0139, 0.6294, 0.5331], ["O", "9b", 0.0201, 0.4318, 0.0361]], "relaxed_in": "r²SCAN+U (U = 1 eV on Cr)", "starting_structure": "a calculated one from the Alexandria database"}, "values": {"neel_temperature_K": 59, "mean_field_temperature_K": 89, "curie_weiss_temperature_K": -52, "model_keeps_the_order": true, "magnon_bandwidth_meV": 16, "fastest_magnon_speed_km_per_s": 4.4, "mean_spins_with_what_they_induce_μB": {"Cr1": 3.0, "Cr2": 3.0}, "chief_couplings": [{"pair": "Cr1–Cr2", "distance_Å": 3.81, "neighbours": 3, "spins": "parallel", "J_meV": 1.36}, {"pair": "Cr1–Cr2", "distance_Å": 3.86, "neighbours": 3, "spins": "opposed", "J_meV": -6.07}, {"pair": "Cr1–Cr2", "distance_Å": 6.57, "neighbours": 3, "spins": "parallel", "J_meV": -0.01}, {"pair": "Cr1–Cr2", "distance_Å": 6.6, "neighbours": 3, "spins": "opposed", "J_meV": 0.07}, {"pair": "Cr1–Cr1", "distance_Å": 5.35, "neighbours": 6, "spins": "parallel", "J_meV": 0.14}, {"pair": "Cr1–Cr1", "distance_Å": 5.49, "neighbours": 6, "spins": "opposed", "J_meV": -0.26}, {"pair": "Cr1–Cr1", "distance_Å": 7.67, "neighbours": 6, "spins": "opposed", "J_meV": 0.12}, {"pair": "Cr2–Cr2", "distance_Å": 5.35, "neighbours": 6, "spins": "parallel", "J_meV": 0.1}, {"pair": "Cr2–Cr2", "distance_Å": 5.49, "neighbours": 6, "spins": "opposed", "J_meV": -0.09}, {"pair": "Cr2–Cr2", "distance_Å": 7.67, "neighbours": 6, "spins": "opposed", "J_meV": 0.12}]}, "ground_state": {"method": "r²SCAN+U", "program": "dft", "energy_above_hull_meV_per_atom": 71, "magnetic_order": "antiferromagnetic"}, "notes_on_the_results": {"notes": ["They are fitted to E = −Σ J e·e over pairs of unit vectors, so a positive J favours parallel spins. There are 10 couplings, out to 7.7 Å, which take in those of longer bonds. The fit has no separate term for 2 bonds within that reach, the shortest at 6.77 Å, so their couplings are either missing or taken in by others. The fit misses the energies by 0.01 meV per spin, where those energies span 22 meV per spin.", "All of one atom's couplings add up to: Cr1 +23.8, Cr2 +22.5 meV. In such a sum each counts as positive where it favours this order. In the model, parallel spins lie 18 meV per spin above this order, with the structure held.", "In the model this order is stable against every small turn, so no spiral, canting or other order lies lower."]}, "run_times": {"this_property": ["r²SCAN+U single point, 7 runs (spin-polarised): from 11 s (10 atoms, 98 k-points) to 21 s (20 atoms, 49 k-points) on 4 vCPUs (AMD EPYC), summing to 1.9 min.", "r²SCAN+U single point, 10 runs (20 atoms, spin-polarised): from 12 s (36 k-points) to 19 s (60 k-points) on 16 vCPUs (AMD EPYC), summing to 2.4 min.", "UppASD, classical Heisenberg Monte Carlo temperature scan with the model's ground state and spin waves (4 spins and 60 couplings per cell, supercells of some thousands of spins): 28 s on 16 vCPUs (AMD EPYC).", "Together these used 54 vCPU-minutes."]}}